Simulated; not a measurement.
{"formula": "Ba2ScNbO6", "space_group": "Fm-3m", "property": "spin–orbit splittings at the band edges", "method": {"name": "r²SCAN with spin–orbit coupling", "program": "dft", "known_error": "In our tests on 11 semiconductors with no atom heavier than tellurium, r²SCAN's split-off energies were typically 5% under the measured ones (in Carrier and Wei, arXiv:cond-mat/0403409), while its gaps are usually too narrow, and its spin splittings have had only one test against measurement (Sakano et al., arXiv:1205.3005)."}, "notes": ["The bands, and so the gap, were made self-consistent with spin–orbit coupling, with no atom moved.", "The crystal has an inversion, which with time reversal keeps every level twofold, so no band's spins are split.", "The remaining notes are on the crystal's structure and ground state.", "In a wide-gap oxide of Ti, V, Nb, Ta, Mo or W, the gap in r²SCAN is typically 0 to 15% below the measured edge of absorption, by our tests."], "values": {"r²SCAN_gap_without_the_coupling_eV": 3.22, "r²SCAN_gap_with_the_coupling_eV": 3.19, "valence_top_at": "Γ", "conduction_bottom_at": "Γ", "valence_spin_splitting_meV": 0, "valence_spin_splitting_coefficient_α_eV_Å": 0, "conduction_split_off_energy_eV": 0.066, "conduction_spin_splitting_meV": 0, "conduction_spin_splitting_coefficient_α_eV_Å": 0}, "structure": {"cell": {"a": 8.238}, "sites": [["Ba", "8c", 0.25, 0.25, 0.25], ["Sc", "4a", 0, 0, 0], ["Nb", "4b", 0.5, 0.5, 0.5], ["O", "24e", 0.2571, 0, 0]], "relaxed_in": "r²SCAN", "starting_structure": "a calculated one from the Materials Project"}, "ground_state": {"method": "r²SCAN", "program": "dft", "energy_above_hull_meV_per_atom": 0, "magnetic_order": "none"}, "notes_on_the_results": {"notes": ["Without the coupling, the valence edge at Γ is a threefold level. With it, the second pair of levels there lies under 1 meV lower than the first, and the third 18 meV lower. The closest fit to one threefold level has a split-off energy of 18 meV. That doesn't count as a value, since without the coupling another level lies only 236 meV beyond it, and may be among those pairs.", "Without the coupling, the conduction edge at Γ is a threefold level. With it, the edge there is fourfold, counting spins, and a twofold level lies 66 meV higher, which is the split-off energy."]}, "run_times": {"this_property": ["r²SCAN+SOC single point with band energies (10 atoms, 4×4×4 k-mesh, with a search for the band edges over many further k-points): 5 s on 16 vCPUs (AMD EPYC)."]}}